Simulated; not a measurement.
{"formula": "SrGaGe", "space_group": "P6_3/mmc", "property": "Raman spectrum", "method": {"name": "harmonic modes at Γ, from force constants by perturbation theory in r²SCAN", "program": "The DFT code, with our own scripts for the modes and their symmetries", "known_error": "In our tests on 8 metals, half of 23 measured Raman lines were met within 2.1%, but three were 13 to 15% off."}, "notes": ["Only a few kinds of bond are examined in naming a mode's motion, so it may also stretch others.", "The lines' areas aren't calculated.", "The k-points can move a metal's low modes far: in our tests a denser mesh raised one by half in one metal, and made a large imaginary one real in another."], "caution": "Some of these results are doubtful; see the notes after them.", "structure": {"cell": {"a": 4.256, "c": 19.039}, "sites": [["Sr", "2a", 0, 0, 0], ["Sr", "2b", 0, 0, 0.25], ["Ga", "4f", "1/3", "2/3", 0.1437], ["Ge", "4f", "1/3", "2/3", 0.6122]], "relaxed_in": "r²SCAN", "starting_structure": "a calculated one from the Materials Project"}, "values": {"lines_allowed_by_symmetry": 7, "strongest_line_cm-1": null, "strongest_line_percent_of_area": null, "strongest_line_efficiency_1e-9_per_cm_per_sr": null, "total_efficiency_1e-9_per_cm_per_sr": null, "lines": [{"frequency_cm-1": 45, "symmetry": "E2g", "kinetic_energy_and_motion": "Ga 37%, Ge 32%, Sr 30%"}, {"frequency_cm-1": 80, "symmetry": "E1g", "kinetic_energy_and_motion": "Ge 52%, Ga 48%"}, {"frequency_cm-1": 87, "symmetry": "A1g", "kinetic_energy_and_motion": "Ga 75%, Ge 25%"}, {"frequency_cm-1": 124, "symmetry": "E2g", "kinetic_energy_and_motion": "Sr 68%, Ge 22%"}, {"frequency_cm-1": 128, "symmetry": "A1g", "kinetic_energy_and_motion": "Ge 75%, Ga 25%"}, {"frequency_cm-1": 238, "symmetry": "E1g", "kinetic_energy_and_motion": "Ga 52%, Ge 48%; stretches Ga–Ge"}, {"frequency_cm-1": 239, "symmetry": "E2g", "kinetic_energy_and_motion": "Ga 53%, Ge 46%; stretches Ga–Ge"}], "optical_modes_by_where_symmetry_allows_them": {"Raman": "2A1g + 2E1g + 3E2g", "infrared": "3A2u + 3E1u", "neither Raman nor infrared": "3B1g + 3B2u + 3E2u"}}, "ground_state": {"method": "r²SCAN", "program": "dft", "energy_above_hull_meV_per_atom": 0, "magnetic_order": "none"}, "notes_on_the_results": {"notes": ["In r²SCAN the crystal has no gap, so any laser would be in resonance.", "A separate calculation of its harmonic spectrum, by frozen waves, found no imaginary mode at its own wavevectors.", "The remaining notes are on the crystal's structure and ground state.", "Learned potentials relaxed some other structures of this formula and put them higher, and DFT didn't calculate them, so one may still be lower."]}, "run_times": {"this_property": ["r²SCAN DFPT Γ-point phonons with their ground state (12 atoms, 432 k-points): 9.2 min on 16 vCPUs (AMD EPYC)."]}}